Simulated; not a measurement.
{"formula": "CoGaGe", "space_group": "Pnma", "property": "Bader charges", "method": {"name": "r²SCAN, with Bader's analysis of the density", "program": "our DFT code", "known_error": "In our tests on over 100 crystals, our DFT code's and VASP's mean charges of an element differed by 0.01 e in the median, and by about 0.3 e at most, in perchlorates, where our DFT code's match a calculation with all the electrons."}, "notes": ["A Bader charge is not an oxidation state: in a salt it's usually smaller, and in an alloy it also counts how the atoms share the space.", "Our own script averages the atoms' charges, and gives any maximum of the density on a bond between two like atoms of a non-metal or metalloid to those atoms.", "Electrons between the atoms, as in an electride, count as an atom's unless the density has a maximum there.", "The remaining notes are on the crystal's structure and ground state.", "r²SCAN puts the magnetic metals Cr, Fe and Co too low in energy beside many of their compounds, so one that has been made can seem unstable, most of all where that element is among its competing phases."], "caution": "The crystal's structure or ground state is in some doubt; see the notes after the results.", "values": {"mean_charges_e": {"Co": -0.32, "Ga": 0.41, "Ge": -0.08}, "mean_basin_volumes_Å3": {"Co": 12.0, "Ga": 14.2, "Ge": 16.9}}, "structure": {"cell": {"a": 7.774, "b": 3.981, "c": 5.571}, "sites": [["Co", "4c", 0.1142, 0.25, 0.0045], ["Ga", "4c", 0.3778, 0.25, 0.7778], ["Ge", "4c", 0.3615, 0.25, 0.2543]], "relaxed_in": "r²SCAN", "starting_structure": "a calculated one from the Alexandria database"}, "ground_state": {"method": "r²SCAN", "program": "our DFT code", "energy_above_hull_meV_per_atom": 64, "magnetic_order": "none"}, "notes_on_the_results": {"notes": ["The remaining notes are on the crystal's structure and ground state.", "Another structure of this formula, one built by analogy with a form of NaCoGe, in space group P4/nmm, lies 63 meV per atom below the crystal."]}, "run_times": {"this_property": ["Our DFT code, r²SCAN single point with Bader charges (12 atoms, 540 k-points): 18 s on 16 vCPUs (AMD EPYC)."]}}